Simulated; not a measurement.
{"film": "NiAl", "face": "NiAl(110)", "precursor": "Ni(Me-amd)2", "co_reactants": ["Al(CH3CH(CH2)CH3)3"], "abbreviations": {"CH3CH(CH2)CH3": "isobutyl, C4H9", "HMe-amd": "N,N'-dimethylacetamidine, C4H10N2", "Me-amd": "N,N'-dimethylacetamidinate, C4H9N2"}, "about": "A calculated cycle of thermal atomic layer deposition (ALD), in growth on one face of the film itself, so it says nothing of nucleation on another material. Its values are calculated, and use a measurement only where they say so. The precursor and the process may never have been tried, and volatility wasn't calculated. * marks an adsorbed species, (g) a gas and (s) a solid. Formulas show which atoms are joined, and no multiple bonds.", "caveat": "In rev-vdW-DF2's tests of this slab with Cl, CO and an adatom, a finer k-mesh than the energies' moved an energy of adsorption by up to 0.02 eV (1.2%), a wider cell (where the site was the same) by 0.01 eV (1.1%), and more held layers by 0.04 eV (2.9%), where the percentages are of those energies' mean size.", "series": ["Thermal ALD on NiAl(110) with Al(CH3CH(CH2)CH3)3, in which the metal's precursor changes", "Thermal ALD on NiAl(110) from Ni(Me-amd)2, in which the co-reactant changes", "Thermal ALD from Ni(Me-amd)2 and Al(CH3CH(CH2)CH3)3, in which the film or its face changes"], "conditions": "Ni(Me-amd)2 at 10 Pa for 2 s, then Al(CH3CH(CH2)CH3)3 at 100 Pa for 10 s, each followed by 5 s in vacuum.", "method": {"slab": "The slab was cut from the crystal at rev-vdW-DF2's lattice (a = 2.881 Å), and is 6.2 Å thick, with its lowest 50% of atoms held and Al and Ni outermost. In rev-vdW-DF2 it had the lowest surface energy of 8 endings of 5 low-index faces that aren't polar, each in its smallest cell, at chemical potentials midway between those of the film's equilibria with its two neighbouring solids.", "dft": "Plane-wave PAW DFT in our DFT code. Each adsorbed fragment and each step was calculated alone on a slab about 11 to 14 Å wide. Learned potentials proposed poses and paths, and rev-vdW-DF2 gave the structures and the adsorbates' harmonic vibrations. r²SCAN+rVV10, optB88-vdW and RPBE are single points on those. optB88-vdW is close kin to rev-vdW-DF2, so their agreement shows little. RPBE has no dispersion, and can leave a molecule unbound on those structures, which acts as a false barrier to its landing, so its kinetics means little for bulky precursors.", "network": "The steps were listed by rule: the loss of each ligand, the scissions of small fragments, chosen transfers of H and of ligands, and the ways to volatile products. A step outside that list may be faster. A metal complex or silane that any of our cycles doses is taken only in the pose in which it lands, even where a step makes it on the face. Some have a form that is lower by 0.2 to about 2 eV, so such a step can be far too slow. A larger ligand breaks down only by the one or two routes that a rough search with the learned potential PET-MAD found easiest, and takes H in one order. That choice matters: for one Ru precursor, adding other cycles' carbon fragments cut the growth 7 to 600 times, and the precursor's own deposition thousands of times. The co-reactant by itself runs on all this cycle's steps, which depend on the precursor's ligands, so its own deposit, and whether growth counts as self-limited, can differ greatly between cycles on one face.", "rates": "Harmonic transition-state theory, on the adsorbates' own modes less a saddle's lowest, with those under 50 cm⁻¹ raised to that, and ideal gases with their full entropy. There's no tunnelling, and equivalent paths count once. Diffusion and a molecule's landing in its adsorbed state are assumed to have no barrier. An atom joins or leaves a solid, with no barrier, as a bare adatom. On a flat face a lone one usually lies well above the solid, so the last ligand may leave more easily at a real step or island. A metal atom can also do so with one of the face's O, as at a kink, and in a further run with one halogen. Either can give etching, which may or may not be real. Where DFT's layers of a compound film's own elements, or of Al or Zn, gather into islands, atoms also pass straight between those and the solids, which can speed etching as well as growth, though a step's values are a lone adatom's. Other atoms first have to leave theirs.", "simulation": "Our own mean-field rate equations, with 15 sites a nm² and nothing fitted to measurements, ran from the clean face for up to 100 cycles. Residues can go on building up for thousands, so even a growth that isn't marked as still changing may later fall, or stop. By-products never return, one with a metal, Si or B but no C or H leaves no faster than its vapour pressure in that functional allows (where it isn't also a reactant, and the calculated solids and 100 Pa of O2 can make it up; RPBE's is often many powers of ten above the others', and can give false etching), and the face keeps its structure. In a cycle, residues stay on top and block the face, and a solid that their chemical potentials favour is only noted. The precursor was also run by itself, on the steps that all its cycles on this face share, and once more with its metal's carbides, nitrides, oxides and phosphides free to grow and one atomic layer of the film within reach. Any carbon of its own can also become graphite, with no barrier, in a third such run, and in no other. In those three its own O, and its N except on a nitride, are crowded as its other fragments are. No other solid has a surface of its own, so the model can miss the growth of an oxide that ends a real window. The cycles ended sooner only where they repeated exactly, or were very slow to integrate. Any others are marked as still changing if their deposit varied by over 5% plus 0.005 atoms a nm² in the last 30, unless they swing. A swing's mean can depend on the time steps. The metal and each calculated compound of the film's two elements can grow, with no barrier to nucleation or to mixing, though a bare metal atom reaches a compound only through its pure solid, and one atomic layer of the earlier film can react in each cycle, or in the whole of a reactant's run by itself. Many windows rest on that depth. Bare foreign adatoms that are under 1e-20 a site name no solid, unless the face also holds islands of them, or bare carbon chains.", "crowding": "A fragment's binding weakens as in DFT's layers of it, or of one with the same two or more atoms other than H, and steeply beyond the densest, which a small cell can make too sharp for a large ligand. Any other, and NH3, is raised by the layer's spreading pressure times its van der Waals footprint, and if it's volatile by at most its binding. Any attraction in DFT's layers is left out, unless single atoms gather into islands. A gas with a calculated vapour pressure counts as volatile above 1e-4 Pa, a sharp switch that can itself start or stop the growth. Only this cycle's own layers lend their curves, so another cycle on this face may crowd the same fragment differently. A molecule that may lie on top of the layer takes almost no room, so one that evaporates slowly can pile up past a layer. A metal complex's saddle is raised as its reactants are, and any other by the mean of its two sides. There are no hydrogen bonds between unlike species, so NH3 and H2O are hindered too much. In 5678 of our rev-vdW-DF2 calculations of a fragment or a saddle in a layer of another, made after this rule was chosen, the mean rise was 0.52 eV, and 0.80 eV by this rule, whose mean error was 0.50 eV (77% of the rises' mean size). 40% of those layers were of O, CO, Cl or F, and 75% on pure metals. A full layer can jam, since a step's products need their whole size in it, which can give a false lack of growth. Growth can be very sensitive to those sizes: making one residue 7% smaller cut one cycle's a hundredfold, and giving fragments that differ only in H their own sizes, in place of one, moved some onsets by over 200 K, in several functionals alike. The model also assumes that H crowds only H, that bare metal atoms crowd only each other, that a co-reactant's own O, N, halogen, Si, B, Al or Zn species crowd only each other (but for O beside a halide or oxide precursor), and that all the rest crowd each other. In DFT's layers those groups do crowd each other. The assumption stands in for a real layer's defects and for reactions on top of it, so the groups' amounts can add up to more than a real face holds. One further run has a single group. Where a layer was calculated in two cells, and its lone fragment binds more strongly in the wider one than in the narrower, that gain is left out, as is any smaller repulsion."}, "checks_against_measurements": ["This model missed our pass mark against published processes (70% of each outcome right, and temperatures within 50 K, better than guessing their median and 75% in order). So did an earlier version, whose cases guided its changes. It ran at its own doses, on flat faces, and is fitted to no case, but wasn't built blind to any. Growth counted, self-limited or not, at any temperature that the paper tried, unless one foreign solid stayed favoured. The figures are rev-vdW-DF2's. Its new cases are too few for a pass. Of 6 processes that grew the metal, it grew it in 3, but all of those are just old cases with one more dose. In 6 that grew an oxide or a nitride, it grew no metal, but nothing else either. For 7 precursors, its temperatures of decomposition were a mean 219 K from the published ones (42% of the absolute temperature; +162 K with its sign), or 120 K (23%; +40 K) if their carbon can become graphite, against 85 K for guessing their median. Many of the published ones are only upper bounds, and one is disputed. On the old cases, which are no test of the changes, it grew the metal in 19 of the 24 that did (RPBE in 4, and rev-vdW-DF2 in 2 if every adsorbate crowds every other), and wrongly in 3 of the 11 that didn't. It was off by 78 K (16%; +58 K) in 18 lowest reported temperatures of growth, against 47 K for guessing, and by 267 K (50%; +255 K) in 8 of decomposition, or 126 K (24%; +37 K) with graphite, against 86 K. Temperatures outside 50 to 650 °C count as those ends, and without graphite 9 of the 15 precursors didn't decompose below 650 °C. Most of the processes that grew the metal burn the ligands of Ru, Rh or Ir, and none confirms the model's growth from a chloride, or of a silicide or an aluminide.", "Against the tabulated enthalpies of 26 whole reactions of 12 precursors (halides, carbonyls and RuO₄), for each molecule of precursor, the mean absolute error was 1.57 eV (47% of the mean size) in rev-vdW-DF2, 1.59 (47%) in r²SCAN+rVV10, 1.94 (57%) in optB88-vdW and 1.76 (52%) in RPBE. Every one was too far uphill in every method, so the methods' spread doesn't show this error. VASP repeated three of them in all but RPBE, and was a further 0.05 to 0.36 eV uphill (2% to 13% of the error). In rev-vdW-DF2, 93 differences between them of over 0.3 eV (5.1 on average) were 15% off, and 95% had the right sign. So rev-vdW-DF2 missed our pass mark (0.5 eV and 15%). For 3 that burn two precursors' ligands, the mean absolute error was 5.53 eV (8.9% of the mean size) in rev-vdW-DF2, 4.46 (7.1%) in r²SCAN+rVV10, 5.67 (9.1%) in optB88-vdW and 4.88 (7.8%) in RPBE. So rev-vdW-DF2 missed our pass mark (the same).", "Against 15 barriers of small molecules on Ru, Rh, Ir and NiAl, derived from measurements (three are those of functionals that match molecular beams, one of them RPBE), the mean absolute error was 0.41 eV (46% of the mean size) in rev-vdW-DF2, 0.50 (55%) in r²SCAN+rVV10, 0.35 (39%) in optB88-vdW and 0.16 (18%) in RPBE. On average rev-vdW-DF2 put the 7 from the gas 0.56 eV (77%) too low, the 5 splittings on the surface 0.29 eV (31%) too low and the 3 recombinations 0.28 eV (22%) too high. In rev-vdW-DF2, 29 differences between them of over 0.2 eV (0.87 on average) were 58% off, and 86% had the right sign. So rev-vdW-DF2 missed our pass mark (0.2 eV and 25%, with differences under 50% off and 85% right in sign). RPBE met it. Trends between faces are barely tested. No measured case had a halogen, a precursor or a large ligand, or was on Mo or a silicide.", "Against 9 binding energies of H, O and small molecules on Ru, Rh and Ir, derived from measurements, the mean absolute error was 0.33 eV (29% of the mean size) in rev-vdW-DF2, 0.49 (43%) in r²SCAN+rVV10, 0.33 (29%) in optB88-vdW and 0.29 (25%) in RPBE. In rev-vdW-DF2, all of them were too strong. RPBE's error is mostly that of NH₃ and two alkanes, which it binds too weakly or not at all. In rev-vdW-DF2, 7 differences between them of over 0.2 eV (0.61 on average) were 25% off, and 100% had the right sign. So rev-vdW-DF2 missed our pass mark (0.2 eV and 25%, with differences under 50% off and 85% right in sign). Trends between faces are barely tested. No measured case had a halogen, a precursor or a large ligand, or was on Mo or a compound."], "this_network": {"fragments": 73, "steps": {"with a saddle": 107}, "layers": 15}, "how_steps_are_given": "Each functional's list is the reaction energy and the barrier (electronic, in eV), and log10 of the rate constant per second at 200, 300 and 400 °C. All are for the bare face, and count from reactants that lie apart, so crowding changes them. A rate is the constant times each reactant's coverage, and a landing's is for one site at its dose's pressure. The bonds and the prefactor are rev-vdW-DF2's, and the prefactor goes with the electronic barrier at 300 °C. The lists of fastest steps rank only scissions, chosen transfers and desorption, and not additions or most other reverse steps, which may be faster.", "cycle": {"simulation": "rev-vdW-DF2's at 75 °C", "outcome": "unlimited growth, off the film's composition, with solid C favoured", "its last cycle's balance for each Ni atom, to two figures, without traces but with side reactions, which an endless supply of gas can make huge": "1.6 Al(CH3CH(CH2)CH3)3(g) + Ni(Me-amd)2(g) → Ni(s) + 1.6 Al(CH3CH(CH2)CH3)2(Me-amd)(g) + 0.17 HMe-amd(g) + 0.17 CH3NC(CH3)NCH2(g) + 1.6 CH3C(CH2)CH3(g) + 0.82 H2(g)", "route": "One closed route along that cycle's net flows, for one unit of Ni. Others run beside it, so its net reaction needn't be the balance.", "net": {"reaction": "2 Al(CH3CH(CH2)CH3)3(g) + Ni(Me-amd)2(g) → Ni(s) + 2 Al(CH3CH(CH2)CH3)2(Me-amd)(g) + 2 CH3C(CH2)CH3(g) + H2(g)", "electronic energy, and free energy at 200, 300 and 400 °C with each gas at 1 bar, in eV": {"rev-vdW-DF2": [-2.57, -4.04, -4.31, -4.57], "r²SCAN+rVV10": [-2.54, -4.01, -4.28, -4.54], "optB88-vdW": [-2.64, -4.11, -4.37, -4.63], "RPBE": [-2.38, -3.86, -4.12, -4.38]}, "agreement": "The functionals agree on the sign at 300 °C, where they differ by up to 0.25 eV, or 6% of its mean size.", "by_other_methods": {"about": "Enthalpy at 298 K, partly from measurement. The gases and the solid's free atoms are in each method, in Gaussians, with rev-vdW-DF2's vibrations. The atoms condense by their elements' measured enthalpies of sublimation (CRC Handbook, 2000), and a compound forms from its elements in rev-vdW-DF2. It has no spin–orbit coupling, whose lowering of a heavy atom would put deposition further downhill. No rate or simulation uses it. Against the tabulated enthalpies of 12 reductions of gaseous halides and oxides by H₂, the mean absolute error was 0.46 eV (20% of the mean size) in ωB97M-V, 0.55 (23%) in ωB97M(2) and 0.35 (15%) in CCSD(T). So ωB97M-V missed our pass mark (0.5 eV and 15%). On the 26 reactions by which the slabs' methods were checked, the mean absolute error was 0.72 eV (21% of the mean size) in ωB97M-V, 0.85 (25%) in ωB97M(2) and 0.32 (9.4%) in CCSD(T). On the 3 that burn ligands, the mean absolute error was 1.68 eV (2.7% of the mean size) in ωB97M-V, 1.68 (2.7%) in ωB97M(2) and 0.32 (2.1%) in CCSD(T) (on the 1 that gave a value). No scored case had Rh or Ir. The double hybrid ωB97M(2) can break down on Ni and Co complexes: it gives 4.0 eV for Ni(CO)4 → Ni + 4 CO, over twice CCSD(T)'s 1.9. No scored case had Co.", "enthalpy_at_25_°C_eV": {"CCSD(T)": -2.5, "ωB97M-V": -3.03, "ωB97M(2)": -2.06}}}, "doses": [{"dose": "Ni(Me-amd)2", "sum": "Ni(Me-amd)2(g) + 2 Al(CH3CH(CH2)CH3)2* → Ni(s) + 2 Al(CH3CH(CH2)CH3)2(Me-amd)(g)", "steps": [{"step": "Ni(Me-amd)2(g) → Ni(Me-amd)2*", "rev-vdW-DF2": [-3.33, 0.0, 3.7, 3.7, 3.7], "r²SCAN+rVV10": [-3.45, 0.0, 3.7, 3.7, 3.7], "optB88-vdW": [-3.51, 0.0, 3.7, 3.7, 3.7], "RPBE": [-0.98, 0.0, 3.7, 3.2, 2.1]}, {"step": "Ni(Me-amd)2* → Ni(Me-amd)* + Me-amd*", "rev-vdW-DF2": [-0.01, 0.42, 8.2, 9.0, 9.5], "r²SCAN+rVV10": [0.05, 0.49, 7.5, 8.4, 9.0], "optB88-vdW": [-0.05, 0.39, 8.6, 9.3, 9.8], "RPBE": [-0.51, 0.38, 8.7, 9.4, 9.9], "bonds_at_the_saddle": "Ni–N 3.11 Å", "log10_prefactor": 12.7}, {"step": "Ni(Me-amd)* → Ni* + Me-amd*", "rev-vdW-DF2": [0.23, 0.43, 7.6, 8.4, 9.0], "r²SCAN+rVV10": [0.32, 0.49, 7.1, 8.0, 8.6], "optB88-vdW": [0.21, 0.44, 7.5, 8.4, 8.9], "RPBE": [0.38, 0.78, 3.9, 5.4, 6.4], "bonds_at_the_saddle": "Ni–N 3.21 Å", "log10_prefactor": 12.2}, {"step": "Al(CH3CH(CH2)CH3)2* + Me-amd* → Al(CH3CH(CH2)CH3)2(Me-amd)*", "times": "2", "rev-vdW-DF2": [0.05, 0.24, 7.9, 8.4, 8.7], "r²SCAN+rVV10": [0.05, 0.17, 8.7, 9.0, 9.3], "optB88-vdW": [0.02, 0.27, 7.7, 8.2, 8.6], "RPBE": [0.34, 0.58, 4.4, 5.5, 6.2], "bonds_at_the_saddle": "Al–N 2.57 Å", "log10_prefactor": 10.6}, {"step": "Al(CH3CH(CH2)CH3)2(Me-amd)* → Al(CH3CH(CH2)CH3)2(Me-amd)(g)", "times": "2", "rev-vdW-DF2": [1.52, 1.52, 5.3, 8.0, 9.8], "r²SCAN+rVV10": [1.67, 1.67, 3.7, 6.7, 8.7], "optB88-vdW": [1.66, 1.66, 3.9, 6.8, 8.8], "RPBE": [-0.66, 0.0, 13.0, 13.1, 13.1], "log10_prefactor": 21.4}, {"step": "Ni* → Ni(s)", "reaction_energy_eV": {"rev-vdW-DF2": -0.96, "r²SCAN+rVV10": -1.2, "optB88-vdW": -0.92, "RPBE": -0.87}}]}, {"dose": "Al(CH3CH(CH2)CH3)3", "sum": "2 Al(CH3CH(CH2)CH3)3(g) → 2 Al(CH3CH(CH2)CH3)2* + 2 CH3C(CH2)CH3(g) + H2(g)", "steps": [{"step": "Al(CH3CH(CH2)CH3)3(g) → Al(CH3CH(CH2)CH3)3*", "times": "2", "rev-vdW-DF2": [-1.25, 0.0, 4.8, 4.7, 4.7], "r²SCAN+rVV10": [-1.38, 0.0, 4.8, 4.7, 4.7], "optB88-vdW": [-1.36, 0.0, 4.8, 4.7, 4.7], "RPBE": [0.62, 0.62, -8.0, -6.7, -5.7]}, {"step": "Al(CH3CH(CH2)CH3)3* → Al(CH3CH(CH2)CH3)2* + CH3CH(CH2)CH3*", "times": "2", "rev-vdW-DF2": [-0.3, 0.08, 11.7, 11.8, 11.9], "r²SCAN+rVV10": [-0.39, 0.05, 12.0, 12.1, 12.1], "optB88-vdW": [-0.25, 0.13, 11.2, 11.4, 11.5], "RPBE": [-0.35, 0.24, 10.0, 10.4, 10.7], "bonds_at_the_saddle": "Al–C 2.82 Å", "log10_prefactor": 12.5}, {"step": "CH3CH(CH2)CH3* → CH3C(CH2)CH3* + H*", "times": "2", "rev-vdW-DF2": [-0.07, 0.66, 7.2, 8.3, 9.0], "r²SCAN+rVV10": [-0.09, 0.73, 6.5, 7.6, 8.5], "optB88-vdW": [-0.07, 0.66, 7.2, 8.2, 8.9], "RPBE": [-0.14, 0.74, 6.3, 7.5, 8.3], "bonds_at_the_saddle": "C–H 1.66 Å", "log10_prefactor": 14.0}, {"step": "CH3C(CH2)CH3* → CH3C(CH2)CH3(g)", "times": "2", "rev-vdW-DF2": [0.49, 0.49, 11.0, 11.7, 12.2], "r²SCAN+rVV10": [0.55, 0.55, 10.4, 11.2, 11.8], "optB88-vdW": [0.57, 0.57, 10.2, 11.1, 11.7], "RPBE": [-0.18, 0.0, 13.0, 13.1, 13.1], "log10_prefactor": 16.1}, {"step": "2 H* → H2*", "note": "Its top is the highest of several saddles.", "rev-vdW-DF2": [0.57, 0.78, 5.4, 6.9, 7.9], "r²SCAN+rVV10": [0.86, 0.87, 4.4, 6.1, 7.3], "optB88-vdW": [0.44, 0.78, 5.5, 7.0, 8.0], "RPBE": [0.36, 0.74, 5.8, 7.3, 8.3], "bonds_at_the_saddle": "H–H 1.26 Å", "log10_prefactor": 13.8}, {"step": "H2* → H2(g)", "rev-vdW-DF2": [0.04, 0.04, 11.8, 11.7, 11.6], "r²SCAN+rVV10": [0.04, 0.04, 11.8, 11.7, 11.6], "optB88-vdW": [0.05, 0.05, 11.6, 11.6, 11.5], "RPBE": [-0.01, 0.0, 12.3, 12.1, 11.9], "log10_prefactor": 12.0}]}]}, "competing_reactions": {"fastest_steps_of_each_reactant_and_ligand": {"Ni(Me-amd)2*": [{"step": "Ni(Me-amd)2* → Ni(Me-amd)* + Me-amd*", "values": "as above"}, {"step": "Ni(Me-amd)2* → Ni(CH3NC(CH3)NCH2)(Me-amd)* + H*", "rev-vdW-DF2": [0.32, 1.11, 1.9, 3.7, 5.0], "r²SCAN+rVV10": [0.07, 0.97, 3.4, 4.9, 6.0], "optB88-vdW": [0.48, 1.26, 0.3, 2.3, 3.8], "RPBE": [0.88, 1.54, -2.7, -0.1, 1.7], "bonds_at_the_saddle": "C–H 1.58 Å", "log10_prefactor": 13.4}, {"step": "Ni(Me-amd)2* + H* → Ni(Me-amd)* + HMe-amd*", "note": "Its top is the highest of several saddles.", "rev-vdW-DF2": [0.32, 1.16, 0.4, 2.4, 3.9], "r²SCAN+rVV10": [0.37, 1.25, -0.6, 1.7, 3.3], "optB88-vdW": [0.34, 1.24, -0.5, 1.7, 3.3], "RPBE": [0.22, 1.4, -2.2, 0.3, 2.1], "bonds_at_the_saddle": "Ni–N 1.98 Å, N–H 1.42 Å", "log10_prefactor": 12.6}, {"step": "Ni(Me-amd)2* → Ni(Me-amd)2(g)", "rev-vdW-DF2": [3.33, 3.33, -13.2, -7.2, -3.0], "r²SCAN+rVV10": [3.45, 3.45, -14.4, -8.2, -3.8], "optB88-vdW": [3.51, 3.51, -15.0, -8.7, -4.3], "RPBE": [0.98, 0.98, 11.9, 13.1, 13.1], "log10_prefactor": 22.1}], "Al(CH3CH(CH2)CH3)3*": [{"step": "Al(CH3CH(CH2)CH3)3* → Al(CH3CH(CH2)CH3)2* + CH3CH(CH2)CH3*", "values": "as above"}, {"step": "Al(CH3CH(CH2)CH3)3* → Al(CH3CH(CH2)CH3)3(g)", "rev-vdW-DF2": [1.25, 1.25, 5.8, 8.0, 9.6], "r²SCAN+rVV10": [1.38, 1.38, 4.4, 6.9, 8.6], "optB88-vdW": [1.36, 1.36, 4.6, 7.0, 8.7], "RPBE": [-0.62, 0.0, 13.0, 13.1, 13.1], "log10_prefactor": 19.0}], "Me-amd*": [{"step": "Me-amd* → CH3NC(CH3)NCH2* + H*", "rev-vdW-DF2": [0.25, 1.07, 2.5, 4.3, 5.5], "r²SCAN+rVV10": [0.05, 0.94, 4.0, 5.5, 6.5], "optB88-vdW": [0.39, 1.22, 1.0, 3.0, 4.4], "RPBE": [0.58, 1.4, -0.9, 1.4, 3.1], "bonds_at_the_saddle": "C–H 1.57 Å", "log10_prefactor": 13.7}], "CH3CH(CH2)CH3*": [{"step": "CH3CH(CH2)CH3* → CH3C(CH2)CH3* + H*", "values": "as above"}, {"step": "CH3CH(CH2)CH3* → CH3CH(CH)CH3* + H*", "rev-vdW-DF2": [0.29, 0.74, 6.2, 7.4, 8.2], "r²SCAN+rVV10": [0.16, 0.68, 6.9, 8.0, 8.7], "optB88-vdW": [0.38, 0.83, 5.2, 6.6, 7.5], "RPBE": [0.46, 0.9, 4.5, 6.0, 7.0], "bonds_at_the_saddle": "C–H 1.82 Å", "log10_prefactor": 13.9}]}, "the_precursor_alone": {"about": "One dose and purge of the precursor on the clean face at 400 °C, in rev-vdW-DF2's simulation.", "gases_given_off_less_taken_up_per_nm2": {"CH3NC(CH3)NCH2(g)": 9600, "H2(g)": 7700, "Ni(Me-amd)2(g)": -6400, "HCN(g)": 3000, "CH3NCCH2(g)": 1500, "CH3CHNCH3(g)": 1500, "HMe-amd(g)": 300}, "left_on_each_nm2": {"CN*": 4.9, "Ni*": 1.7, "N*": 0.22}, "one_of_its_routes": "Ni(Me-amd)2(g) → Ni(s) + 2 CH3NC(CH3)NCH2(g) + H2(g)", "steps": [{"step": "Ni(Me-amd)2(g) → Ni(Me-amd)2*", "values": "as above"}, {"step": "Ni(Me-amd)2* → Ni(Me-amd)* + Me-amd*", "values": "as above"}, {"step": "Ni(Me-amd)* → Ni* + Me-amd*", "values": "as above"}, {"step": "Me-amd* → CH3NC(CH3)NCH2* + H*", "times": "2", "values": "as above"}, {"step": "CH3NC(CH3)NCH2* → CH3NC(CH3)NCH2(g)", "times": "2", "rev-vdW-DF2": [2.4, 2.4, -5.7, -1.4, 1.6], "r²SCAN+rVV10": [2.71, 2.71, -9.0, -4.2, -0.7], "optB88-vdW": [2.41, 2.41, -5.8, -1.5, 1.5], "RPBE": [0.96, 0.96, 9.6, 11.2, 12.4], "log10_prefactor": 19.7}, {"step": "2 H* → H2*", "values": "as above"}, {"step": "H2* → H2(g)", "values": "as above"}, {"step": "Ni* → Ni(s)", "values": "as above"}]}, "by_thermodynamics": {"about": "Each reactant's most favourable overall reaction by itself or with the film, whatever its rate, among the calculated solids and this network's gases, by rev-vdW-DF2's free energy at 300 °C.", "Ni(Me-amd)2": {"reaction": "23/2 NiAl(s) + Ni(Me-amd)2(g) → 5/2 Ni5Al3(s) + 4 AlN(s) + 7/2 C(s) + 9/2 CH4(g)", "electronic energy, and free energy at 200, 300 and 400 °C with each gas at 1 bar, in eV": {"rev-vdW-DF2": [-12.3, -13.9, -14.15, -14.4], "r²SCAN+rVV10": [-12.71, -14.31, -14.57, -14.81], "optB88-vdW": [-13.36, -14.96, -15.22, -15.46], "RPBE": [-10.34, -11.93, -12.19, -12.44]}, "agreement": "The functionals agree on the sign at 300 °C, where they differ by up to 3.03 eV, or 22% of its mean size."}, "Al(CH3CH(CH2)CH3)3": {"reaction": "2 NiAl(s) + Al(CH3CH(CH2)CH3)3(g) → Ni2Al3(s) + 21/4 C(s) + 27/4 CH4(g)", "electronic energy, and free energy at 200, 300 and 400 °C with each gas at 1 bar, in eV": {"rev-vdW-DF2": [-3.13, -6.94, -7.64, -8.32], "r²SCAN+rVV10": [-3.15, -6.96, -7.66, -8.35], "optB88-vdW": [-3.13, -6.94, -7.64, -8.32], "RPBE": [-3.36, -7.17, -7.88, -8.56]}, "agreement": "The functionals agree on the sign at 300 °C, where they differ by up to 0.24 eV, or 3% of its mean size."}}, "decomposition_in_the_gas": {"method": "Single points in Gaussian bases in our DFT code, on PBE0-D3(BJ) structures, for the single steps that a search with the learned potential OrbMol-v2 found likeliest. Saddles have transition-state theory's rates, and bonds that break without one a ceiling, from rejoining at every collision. The rates are for 10 Pa of the vapour in 100 Pa of N2, and are forward ones alone, so less is lost where the products rejoin. Surfaces, chains and routes of several steps aren't counted, and can be far faster. Against 5 measured rates of silanes' and aluminium alkyls' eliminations at high pressure, the rates were off by a mean factor of 18.1 in ωB97M-V, 19.8 in PBE0-D3(BJ) and 86.0 in r²SCAN-D4. As free-energy barriers, in ωB97M-V, 8 differences between them of over 0.2 eV (0.68 on average) were 29% off, and 100% had the right sign. So ωB97M-V missed our pass mark (tenfold, with differences under 50% off and 85% right in sign). No transition metal's rate was checked, nor the slowing at low pressure. These rates aren't in the simulation.", "Ni(Me-amd)2": {"fastest_at_400_°C": "Ni(Me-amd)2 → NiH(Me-amd) + CH3NC(CH3)NCH2", "doubts": ["Some of these results are doubtful; see the notes after them."], "log10 of a ceiling on the calculated channels' forward rate per second at 200, 300 and 400 °C": {"ωB97M-V": [-7.4, -2.3, 1.3], "PBE0-D3(BJ)": [-8.8, -3.4, 0.4], "r²SCAN-D4": [-7.5, -3.5, -0.3], "ωB97M(2)": [-10.5, -4.7, -1.8], "CCSD(T)": [-9.3, -5.1, -1.8]}, "notes_on_the_results": {"doubts": ["The fastest channel, Ni(Me-amd)2 → NiH(Me-amd) + CH3NC(CH3)NCH2, needs a change of spin, so its real rate may be lower by many powers of ten.", "ωB97M-V's energy of Ni(Me-amd)2 → NiH(Me-amd) + CH3NC(CH3)NCH2 is 43 kJ/mol below CCSD(T)'s 326 (both electronic), so the main value is unsure.", "The energy of Ni(Me-amd)2 → NiH(Me-amd) + CH3NC(CH3)NCH2 by ωB97M(2) lies 43 kJ/mol outside the other functionals' 283 to 305 (all electronic). Either side may be wrong."]}}, "Al(CH3CH(CH2)CH3)3": {"fastest_at_400_°C": "Al(CH3CH(CH2)CH3)3 → AlH(CH3CH(CH2)CH3)2 + CH3C(CH2)CH3", "doubts": ["Some of these results are doubtful; see the notes after them."], "log10 of the calculated channels' forward rate per second at 200, 300 and 400 °C": {"ωB97M-V": [1.4, 3.6, 5.1], "PBE0-D3(BJ)": [2.2, 4.3, 5.7], "r²SCAN-D4": [3.6, 5.4, 6.4], "ωB97M(2)": [1.1, 3.3, 4.9], "CCSD(T)": [1.1, 3.3, 4.9]}, "notes_on_the_results": {"doubts": ["This molecule is one of the check's. At 140 °C and high pressure, ωB97M-V's rate for single molecules is 280 times too fast."]}}}}, "simulated_growth": {"about": "Simulated every 25 °C. Growth is the metal's atoms a nm² in the last cycle, and counts from 0.15. It's unlimited, as in chemical vapour deposition, if it's over 30 or if a dose of the precursor by itself still deposits over a quarter as much after 200 to 1,900 s of it, on the shared steps, which lack any traps or routes that this cycle's add. That deposit may then still be changing, by tenfold or more. What one reactant deposits otherwise is named at about that share, and etching is a net loss of the metal. Such rates assume an endless supply of gas. Self-limited growth needn't be saturated, since the cycle may clear the residues that stop a reactant by itself. A window is where growth is self-limited, the metal's share of the deposit is within 9 at.% of the film's, the precursor doesn't go on depositing with its residues, and no foreign solid is named. One is named only if it's favoured at the end of every dose (in unlimited growth, of the precursor's), among the elements and the incomplete set of compounds, nearly all binary, that were calculated. The face also has to hold over one atom a nm² of each of its foreign elements, even if only in whole ligands, so a solid may be favoured within a window too. Of several, the one that gains most for each of its atoms is named, though another may be more stable. Where the cycles swing, and no solid passes that test in all of them, one that passes it in over half of them is named. All four functionals put every checked deposition from a halide, a carbonyl or RuO4 too far uphill, by about half of its enthalpy's mean size, so a lack of growth, or etching, may be false even where they agree.", "doubt": "Any metal from the precursor by itself grows at this compound face's rates, though it would soon cover the face, so such growth may be false. As the precursor lands, a ligand already lets go of much of its hold on the metal, so its binding includes that, and its first barriers aren't those of the whole molecule. Whether a search finds such a form is partly chance, and can make similar precursors' binding differ by over 2 eV. The precursor's carbon has no sink in the model's main runs, so any that stays shuts the face, and limits the growth by assumption. A lack of deposition by the precursor alone, or a window's upper end, is therefore no sign that it's stable. In the other limit, if its carbon can also become graphite with no barrier, which may be too easy, the precursor alone first goes on depositing at 75 °C in rev-vdW-DF2. Only bare C atoms and chains become graphite, so any other fragments can jam the face, and delay that by over 100 K. At 50 °C in rev-vdW-DF2, where no growth is given, Ni starts to deposit within 200 more cycles, though perhaps not as the pure film. A functional was run so long at one temperature at most, so growth may start late at others too. At 175 to 250 °C in r²SCAN+rVV10 the cycles don't settle, but swing, and their mean is given. Such swings need the model's uniform layer, and may not be real.", "rev-vdW-DF2": {"outcomes": {"50 °C": "no growth of NiAl, with solid C favoured", "75 to 425 °C": "unlimited growth, off the film's composition, with solid C favoured", "450 °C": "unlimited growth, with solid C favoured", "475 to 650 °C": "the cycles deposit an excess of the co-reactant's metal, with solid C favoured; the co-reactant by itself, from the clean face, goes on depositing its own metal"}, "°C": [100, 150, 200, 250, 300, 350, 400], "Ni in a cycle": [1.4, 12, 840, 4200, 8600, 7600, 6300], "Al in a cycle": [0, 0, 0.21, 2.3, 12, 100, 710], "Ni from the precursor alone, with no sink for its carbon": [0.73, 17, 800, 3800, 6700, 6100, 5500], "Ni from the precursor alone, if its residues can form solids, and its carbon graphite, with no barrier": [0.73, 17, 800, 3800, 6200, 3600, 3200], "atoms from Al(CH3CH(CH2)CH3)3 alone, in one dose after a long exposure of the clean face": [0, 0, 0.021, 0.57, 8.9, 72, 280], "still_changing_in_the_last_cycle": "50 and 125 °C", "earlier_cycles_that_did_grow_where_the_last_doesn't,_if_ten_or_more": {"50 °C": 80}, "where_the_layer_swings_from_cycle_to_cycle_so_that_the_last_ones'_mean_is_given": "450 °C", "C left in broken ligands by its first dose": [5.2, 4.1, 4.9, 5.3, 5.4, 5.1, 4.9], "at_50_°C_where_the_cycles_give_no_growth": {"left_on_each_nm2": {"Al(Me-amd)*": 3.0, "CH3C(C)CH3*": 2.8, "CN*": 2.1, "Me-amd*": 0.1}, "Ni in a cycle, as the mean of the last 20 of 200 more": 0.77, "most_limiting_step": "None was confirmed. Making Me-amd* + H* → HMe-amd* ten times faster both ways raises the growth a few cycles later from 0.046 to 0.9, the most of 12 tried that pile up no residue, but that gain fades. Over the last 20 of 200 more cycles the mean growth is 0.85 with that haste, and 0.77 without. No other step was followed so long."}}, "r²SCAN+rVV10": {"outcomes": {"50 to 75 °C": "self-limited growth, off the film's composition, with solid C favoured", "100 to 125 °C": "no growth of NiAl, with solid C favoured", "150 to 300 °C": "self-limited growth, off the film's composition, with solid C favoured", "325 to 575 °C": "no growth of NiAl, with solid C favoured", "600 to 625 °C": "no growth of NiAl, with solid C favoured; the co-reactant by itself, from the clean face, goes on depositing its own metal", "650 °C": "the cycles deposit an excess of the co-reactant's metal, with solid C favoured; the co-reactant by itself, from the clean face, goes on depositing its own metal"}, "°C": [100, 150, 200, 250, 300, 350, 400], "Ni in a cycle": [0.13, 0.5, 0.93, 1.3, 1.4, 0, 0], "Al in a cycle": [0, 0, 0, 0.015, 0.36, 0, 0], "Ni from the precursor alone, with no sink for its carbon": [0, 0, 0, 0.013, 0.14, 1.3, 9.9], "Ni from the precursor alone, if its residues can form solids, and its carbon graphite, with no barrier": [0, 0, 0, 0.013, 0.14, 1.3, 9.8], "still_changing_in_the_last_cycle": "50 to 100, 150 and 475 to 525 °C", "earlier_cycles_that_did_grow_where_the_last_doesn't,_if_ten_or_more": {"100 °C": 76, "125 °C": 81}, "where_the_layer_swings_from_cycle_to_cycle_so_that_the_last_ones'_mean_is_given": "175 to 250 °C", "C left in broken ligands by its first dose": [6.7, 6.8, 6.8, 6.7, 6.6, 6.5, 6.6]}, "optB88-vdW": {"outcomes": {"50 to 75 °C": "self-limited growth, off the film's composition, with solid C favoured", "100 to 500 °C": "unlimited growth, off the film's composition, with solid C favoured", "525 °C": "unlimited growth, with solid C favoured; the co-reactant by itself, from the clean face, goes on depositing its own metal", "550 to 650 °C": "the cycles deposit an excess of the co-reactant's metal, with solid C favoured; the co-reactant by itself, from the clean face, goes on depositing its own metal"}, "°C": [100, 150, 200, 250, 300, 350, 400], "Ni in a cycle": [0.52, 2.3, 22, 680, 5200, 23000, 58000], "Al in a cycle": [0, 0, 0.31, 2.6, 9.4, 71, 510], "Ni from the precursor alone, with no sink for its carbon": [0.13, 0.77, 18, 690, 4900, 19000, 46000], "Ni from the precursor alone, if its residues can form solids, and its carbon graphite, with no barrier": [0.13, 0.77, 19, 690, 4700, 17000, 40000], "atoms from Al(CH3CH(CH2)CH3)3 alone, in one dose after a long exposure of the clean face": [0, 0, 0.017, 0.38, 6.2, 63, 380], "still_changing_in_the_last_cycle": "75 to 125 °C", "where_the_layer_swings_from_cycle_to_cycle_so_that_the_last_ones'_mean_is_given": "525 °C", "C left in broken ligands by its first dose": [0.29, 3.3, 3.5, 3.4, 2.5, 2.0, 1.4]}, "RPBE": {"outcomes": {"50 °C": "no growth of NiAl", "75 to 150 °C": "no growth of NiAl, with solid C favoured", "175 to 300 °C": "unlimited growth, off the film's composition, with solid C favoured", "325 to 650 °C": "unlimited growth, off the film's composition"}, "°C": [100, 150, 200, 250, 300, 350, 400], "Ni in a cycle": [0, 0.049, 0.66, 2.5, 7.1, 4.0, 2.0], "Al in a cycle": [0, 0, 0, 0, 0, 0, 0], "Ni from the precursor alone, with no sink for its carbon": [0, 0.015, 0.42, 2.5, 7.1, 4.0, 2.0], "Ni from the precursor alone, if its residues can form solids, and its carbon graphite, with no barrier": [0, 0.015, 0.42, 2.5, 7.1, 4.0, 2.0], "still_changing_in_the_last_cycle": "625 to 650 °C", "C left in broken ligands by its first dose": [0, 0, 0, 0, 0, 0, 0], "at_150_°C_where_the_cycles_give_no_growth": {"left_on_each_nm2": {"Me-amd*": 1.0}, "most_limiting_step": "Me-amd* → CH3NC(CH3)NCH2* + H*, in the dose and purge of Al(CH3CH(CH2)CH3)3. Its barrier on the bare face is 1.40 eV. Made ten times faster both ways, it raises the growth a few cycles later from 0.049 to 0.32, the most of 8 tried that pile up no residue. Over the last 20 of 200 more cycles the mean growth is 0.32 with that haste, and 0.044 without."}}, "rev-vdW-DF2, if every adsorbate crowds every other": {"50 °C": "no growth of NiAl", "75 to 125 °C": "no growth of NiAl, with solid C favoured", "150 to 650 °C": "unlimited growth, off the film's composition, with solid C favoured"}}, "one_simulated_cycle": {"about": "Cycle 100 of rev-vdW-DF2's simulation at 75 °C, on each nm². Only the largest amounts are given.", "doses": [{"dose": "Ni(Me-amd)2", "gases_given_off_less_taken_up": {"Ni(Me-amd)2(g)": -0.91, "Al(CH3CH(CH2)CH3)2(Me-amd)(g)": 0.73, "Al(CH3CH(CH2)CH3)3(g)": 0.37, "HMe-amd(g)": 0.16, "CH3NC(CH3)NCH2(g)": 0.15, "CH3C(CH2)CH3(g)": 0.13, "H2(g)": 0.06}, "left_after_its_purge": {"CN*": 5.2, "CH3C(C)CH3*": 0.84, "Al(CH3CH(CH2)CH3)(Me-amd)*": 0.68, "Ni*": 0.12, "Me-amd*": 0.085}, "change_in_solids": {"Ni(s)": 0.91}}, {"dose": "Al(CH3CH(CH2)CH3)3", "gases_given_off_less_taken_up": {"Al(CH3CH(CH2)CH3)3(g)": -1.9, "CH3C(CH2)CH3(g)": 1.4, "Al(CH3CH(CH2)CH3)2(Me-amd)(g)": 0.77, "H2(g)": 0.69}, "left_after_its_purge": {"CN*": 5.2, "Al(CH3CH(CH2)CH3)2*": 1.6, "CH3C(C)CH3*": 0.84, "Al(CH3CH(CH2)CH3)*": 0.18, "Ni*": 0.12}, "change_in_solids": {}}], "atoms_still_piling_up_in_each_cycle": {"H": 0.0053}}, "simulated_window_up_to_400_°C": {"rev-vdW-DF2": "none", "r²SCAN+rVV10": "none", "optB88-vdW": "none", "RPBE": "none", "agreement": "No functional has one.", "rev-vdW-DF2, if every adsorbate crowds every other": "none", "self-limited growth, without the window's other conditions": {"rev-vdW-DF2": "none", "r²SCAN+rVV10": "50 to 75 and 150 to 300 °C", "optB88-vdW": "50 to 75 °C", "RPBE": "none"}}}